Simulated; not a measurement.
{"series": "Ions by the loss of F from AlFBrₙ, in the gas", "what_changes": "the number of Br ligands, n", "about": "These values are gathered from the members' own records, and the series may have further members that aren't given here. A pair of members is compared in the methods that have both. The methods disagree on it if two put it in opposite orders, each by more than any stated margin, and it's otherwise too close to tell if one is within that margin. Signs are counted likewise. A percentage is null where the mean size is within the margin. Agreement between methods doesn't show that they're right.", "quantities": [{"quantity": "the threshold at 0 K of dissociative attachment, with the electron on what is lost, in eV", "methods_and_checks": ["A threshold is the least energy that an electron has to bring for the parts at rest, with no barrier or resonance calculated, and a negative one means that the step gives out energy. Single points in PySCF, in a triple-zeta basis with diffuse functions (quadruple zeta for CCSD(T)), on ωB97X-D3(BJ) structures, with a shared spin–orbit shift and, unless the value is vertical, zero-point energy. A member may never have been made. Each ion has the lowest form that any start reached. Other isomers weren't searched for, and may lie lower. Thresholds of attachment aren't checked against measurements."], "members": [{"member": "e⁻ + AlF → Al + F⁻", "ωB97M-V": 3.68, "PBE0-D3(BJ)": 3.48, "r²SCAN-D4": 3.54, "B2GP-PLYP-D3(BJ)": 3.54, "CCSD(T)": 3.61}, {"member": "e⁻ + AlFBr → AlBr + F⁻", "ωB97M-V": 1.12, "PBE0-D3(BJ)": 1.4, "r²SCAN-D4": 1.63, "B2GP-PLYP-D3(BJ)": 1.3, "CCSD(T)": 1.31}, {"member": "e⁻ + AlFBr2 → AlBr2 + F⁻", "ωB97M-V": 3.21, "PBE0-D3(BJ)": 3.03, "r²SCAN-D4": 3.1, "B2GP-PLYP-D3(BJ)": 3.12, "CCSD(T)": 3.26}], "agreement": {"margin": 0.05, "all methods": {"on_each_member's_sign": {"agree": 3, "disagree": 0}, "on_each_pair's_order": {"agree": 3, "disagree": 0}}, "PBE0-D3(BJ) against ωB97M-V": {"on_each_member's_sign": {"agree": 3, "disagree": 0}, "on_each_pair's_order": {"agree": 3, "disagree": 0}, "mean_difference": -0.0333, "mean_absolute_difference_as_percent_of_the_mean_size": 8.2, "mean_absolute_difference_in_changes_between_members_as_percent_of_their_mean_size": 18.8}, "r²SCAN-D4 against ωB97M-V": {"on_each_member's_sign": {"agree": 3, "disagree": 0}, "on_each_pair's_order": {"agree": 3, "disagree": 0}, "mean_difference": 0.0867, "mean_absolute_difference_as_percent_of_the_mean_size": 9.5, "mean_absolute_difference_in_changes_between_members_as_percent_of_their_mean_size": 25.4}, "B2GP-PLYP-D3(BJ) against ωB97M-V": {"on_each_member's_sign": {"agree": 3, "disagree": 0}, "on_each_pair's_order": {"agree": 3, "disagree": 0}, "mean_difference": -0.0167, "mean_absolute_difference_as_percent_of_the_mean_size": 5.1, "mean_absolute_difference_in_changes_between_members_as_percent_of_their_mean_size": 12.5}, "CCSD(T) against ωB97M-V": {"on_each_member's_sign": {"agree": 3, "disagree": 0}, "on_each_pair's_order": {"agree": 3, "disagree": 0}, "mean_difference": 0.0567, "mean_absolute_difference_as_percent_of_the_mean_size": 3.9, "mean_absolute_difference_in_changes_between_members_as_percent_of_their_mean_size": 10.2}}}, {"quantity": "the threshold at 0 K of dissociative ionisation, in eV", "methods_and_checks": ["A threshold is the least energy that an electron has to bring for the parts at rest, with no barrier or resonance calculated, and a negative one means that the step gives out energy. Single points in PySCF, in a triple-zeta basis with diffuse functions (quadruple zeta for CCSD(T)), on ωB97X-D3(BJ) structures, with a shared spin–orbit shift and, unless the value is vertical, zero-point energy. A member may never have been made. Each ion has the lowest form that any start reached. Other isomers weren't searched for, and may lie lower. The check that follows covers only the members that are marked as within it. On 16 measured thresholds of dissociative ionisation (of halomethanes, three hydrides and three carbonyls), ωB97M-V is off by a mean of 0.25 eV (2.1%), which passes the limit of 3% that was set beforehand, as do its trends."], "members": [{"member": "e⁻ + AlF → Al⁺ + F + 2 e⁻", "ωB97M-V": 12.67, "PBE0-D3(BJ)": 12.79, "r²SCAN-D4": 12.98, "B2GP-PLYP-D3(BJ)": 12.77, "CCSD(T)": 12.92}, {"member": "e⁻ + AlFBr → AlBr⁺ + F + 2 e⁻", "ωB97M-V": 13.55, "PBE0-D3(BJ)": 13.56, "r²SCAN-D4": 13.72, "B2GP-PLYP-D3(BJ)": 13.6, "CCSD(T)": 13.72}, {"member": "e⁻ + AlFBr2 → AlBr2⁺ + F + 2 e⁻", "ωB97M-V": 14.03, "PBE0-D3(BJ)": 13.9, "r²SCAN-D4": 14.07, "B2GP-PLYP-D3(BJ)": 14.0, "CCSD(T)": 14.15}], "agreement": {"margin": 0.05, "all methods": {"on_each_member's_sign": {"agree": 3, "disagree": 0}, "on_each_pair's_order": {"agree": 3, "disagree": 0}}, "PBE0-D3(BJ) against ωB97M-V": {"on_each_member's_sign": {"agree": 3, "disagree": 0}, "on_each_pair's_order": {"agree": 3, "disagree": 0}, "mean_difference": 0.0, "mean_absolute_difference_as_percent_of_the_mean_size": 0.6, "mean_absolute_difference_in_changes_between_members_as_percent_of_their_mean_size": 18.4}, "r²SCAN-D4 against ωB97M-V": {"on_each_member's_sign": {"agree": 3, "disagree": 0}, "on_each_pair's_order": {"agree": 3, "disagree": 0}, "mean_difference": 0.173, "mean_absolute_difference_as_percent_of_the_mean_size": 1.3, "mean_absolute_difference_in_changes_between_members_as_percent_of_their_mean_size": 19.9}, "B2GP-PLYP-D3(BJ) against ωB97M-V": {"on_each_member's_sign": {"agree": 3, "disagree": 0}, "on_each_pair's_order": {"agree": 3, "disagree": 0}, "mean_difference": 0.04, "mean_absolute_difference_as_percent_of_the_mean_size": 0.4, "mean_absolute_difference_in_changes_between_members_as_percent_of_their_mean_size": 9.6}, "CCSD(T) against ωB97M-V": {"on_each_member's_sign": {"agree": 3, "disagree": 0}, "on_each_pair's_order": {"agree": 3, "disagree": 0}, "mean_difference": 0.18, "mean_absolute_difference_as_percent_of_the_mean_size": 1.3, "mean_absolute_difference_in_changes_between_members_as_percent_of_their_mean_size": 9.6}}}, {"quantity": "the threshold at 0 K of dissociative attachment, with the electron on what remains, in eV", "methods_and_checks": ["A threshold is the least energy that an electron has to bring for the parts at rest, with no barrier or resonance calculated, and a negative one means that the step gives out energy. Single points in PySCF, in a triple-zeta basis with diffuse functions (quadruple zeta for CCSD(T)), on ωB97X-D3(BJ) structures, with a shared spin–orbit shift and, unless the value is vertical, zero-point energy. A member may never have been made. Each ion has the lowest form that any start reached. Other isomers weren't searched for, and may lie lower. Thresholds of attachment aren't checked against measurements."], "members": [{"member": "e⁻ + AlF → Al⁻ + F", "ωB97M-V": 6.69, "PBE0-D3(BJ)": 6.2, "r²SCAN-D4": 6.24, "B2GP-PLYP-D3(BJ)": 6.59, "CCSD(T)": 6.52}, {"member": "e⁻ + AlFBr → AlBr⁻ + F", "ωB97M-V": 4.32, "PBE0-D3(BJ)": 4.22, "r²SCAN-D4": 4.48, "B2GP-PLYP-D3(BJ)": 4.43, "CCSD(T)": 4.38}, {"member": "e⁻ + AlFBr2 → AlBr2⁻ + F", "ωB97M-V": 3.96, "PBE0-D3(BJ)": 3.87, "r²SCAN-D4": 4.15, "B2GP-PLYP-D3(BJ)": 4.07, "CCSD(T)": 4.1}], "agreement": {"margin": 0.05, "all methods": {"on_each_member's_sign": {"agree": 3, "disagree": 0}, "on_each_pair's_order": {"agree": 3, "disagree": 0}}, "PBE0-D3(BJ) against ωB97M-V": {"on_each_member's_sign": {"agree": 3, "disagree": 0}, "on_each_pair's_order": {"agree": 3, "disagree": 0}, "mean_difference": -0.227, "mean_absolute_difference_as_percent_of_the_mean_size": 4.5, "mean_absolute_difference_in_changes_between_members_as_percent_of_their_mean_size": 14.7}, "r²SCAN-D4 against ωB97M-V": {"on_each_member's_sign": {"agree": 3, "disagree": 0}, "on_each_pair's_order": {"agree": 3, "disagree": 0}, "mean_difference": -0.0333, "mean_absolute_difference_as_percent_of_the_mean_size": 5.3, "mean_absolute_difference_in_changes_between_members_as_percent_of_their_mean_size": 23.4}, "B2GP-PLYP-D3(BJ) against ωB97M-V": {"on_each_member's_sign": {"agree": 3, "disagree": 0}, "on_each_pair's_order": {"agree": 3, "disagree": 0}, "mean_difference": 0.04, "mean_absolute_difference_as_percent_of_the_mean_size": 2.1, "mean_absolute_difference_in_changes_between_members_as_percent_of_their_mean_size": 7.7}, "CCSD(T) against ωB97M-V": {"on_each_member's_sign": {"agree": 3, "disagree": 0}, "on_each_pair's_order": {"agree": 3, "disagree": 0}, "mean_difference": 0.01, "mean_absolute_difference_as_percent_of_the_mean_size": 2.5, "mean_absolute_difference_in_changes_between_members_as_percent_of_their_mean_size": 11.4}}}]}